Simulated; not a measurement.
{"formula": "LaPd9Zn3", "space_group": "C2/m", "property": "orbital make-up of the electronic states", "method": {"name": "r²SCAN, with Löwdin's projections of the states", "program": "our DFT code", "known_error": "In our tests on 61 crystals, our DFT code and VASP agreed within 0.05 eV on a centre and 1 point on a share nine times in ten, but another choice of orbitals often changes a share by 10 to 60% of itself, and typically moves a centre by 0.1 eV, or by 0.3 for an early metal's d and 0.7 for a metal's p."}, "notes": ["Our DFT code projects the states on free atoms' orbitals, made orthogonal by Löwdin's method, and our own script averages over energy, so counts and shares are approximate.", "A shell's centre is the mean energy of the middle 80% of its filled states, over all its element's atoms, and its marks are the means around their 10% and 90% points. Its count includes its share of the bonds, so a formally empty shell has one too.", "In our tests against measurement (in arXiv:1505.05245 and arXiv:2007.11150), r²SCAN put the d states of Zn and Cd 1.6 to 3.2 eV too high.", "Energies are from the Fermi level, and states are counted down to −12 eV, or −17 for La 5d and Zn 3d. A shell may have gaps between its marks, so its centre is a mean and needn't be a level. Weight in a distant band can pull a mark far out, and the centre too.", "Densities of states are of both spins, and are converged to about 5%, except beside narrow peaks and in dips. Those at the Fermi level are averaged over about 0.1 eV, so beside a steep edge they take in its tail.", "The d shell of La is wide enough to take in part of the neighbours' states, so its weight in the filled states and at the Fermi level can be too high.", "The f shell of La is empty in the free atom, so its count is mixed in from other states, and its weight in the filled states and at the Fermi level depends much on the projection."], "caution": "Some of these results are doubtful; see the notes after them.", "structure": {"cell": {"a": 5.198, "b": 12.827, "c": 6.643, "beta": 110.12}, "sites": [["La", "2a", 0, 0, 0], ["Pd", "2c", 0, 0, 0.5], ["Pd", "8j", 0.1012, 0.387, 0.2207], ["Pd", "8j", 0.155, 0.1773, 0.3396], ["Zn", "2d", 0, 0.5, 0.5], ["Zn", "4e", 0.25, 0.25, 0]], "relaxed_in": "r²SCAN", "starting_structure": "a calculated one from the Alexandria database"}, "values": {"filled_shells": {"La 5d": {"electrons_per_atom": 2.0, "centre_eV": -2.85, "lower_mark_eV": -5.5, "upper_mark_eV": -0.7}, "La 4f": {"electrons_per_atom": 0.2, "centre_eV": -2.14, "lower_mark_eV": -4.2, "upper_mark_eV": -0.7}, "Pd 4d": {"electrons_per_atom": 9.4, "centre_eV": -2.6, "lower_mark_eV": -4.4, "upper_mark_eV": -0.9}, "Zn 3d": {"electrons_per_atom": 10.0, "centre_eV": -7.2, "lower_mark_eV": -7.6, "upper_mark_eV": -6.5}}, "states_at_the_fermi_level_per_eV_per_atom": 0.35, "mean_states_per_eV_per_atom_in_ranges_from_the_fermi_level": {"−1.5 to 0 eV": 1.19, "−0.3 to 0 eV": 0.41, "0 to 0.3 eV": 0.36, "0 to 1.5 eV": 0.34}, "shares_at_the_fermi_level_percent": {"Pd 4d": 50, "La 5d": 9, "La 4f": 1, "Zn 3d": 1, "the rest": 40}, "states_at_the_fermi_level_per_eV_per_atom_of_its_element": {"La 5d": 0.4, "La 4f": 0.038, "Pd 4d": 0.25, "Zn 3d": 0.009}}, "ground_state": {"method": "r²SCAN", "program": "our DFT code", "energy_above_hull_meV_per_atom": 42, "magnetic_order": "none"}, "notes_on_the_results": {"notes": ["Within 1.5 eV of the Fermi level the density of states, per eV and atom and averaged over about 0.1 eV, is highest (2.15) at −1.40 eV. Within 1.5 eV of the Fermi level it is lowest (0.29) at +0.75 eV.", "The rest of the states lies in shells that aren't named, such as most elements' outer s, or in no orbital, as between the atoms. At the Fermi level it is so large that the named shells are a poor description. Most metals' empty p shells aren't projected on, so their neighbours' counts and shares take in part of that weight."]}, "run_times": {"this_property": ["Our DFT code, r²SCAN single point with density of states (13 atoms, 384 k-points, 2,475-point k-mesh for the density of states): 86 s on 16 vCPUs (AMD EPYC)."]}}